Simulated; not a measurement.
{"formula": "Sr3Al4Sn2", "space_group": "P-62m", "property": "Bader charges", "method": {"name": "r²SCAN, with Bader's analysis of the density", "program": "our DFT code", "known_error": "In our tests on over 100 crystals, our DFT code's and VASP's mean charges of an element differed by 0.01 e in the median, and by about 0.3 e at most, in perchlorates, where our DFT code's match a calculation with all the electrons."}, "notes": ["Sites are numbered by element in the order of the structure's list, and are given only where an element's atoms differ by 0.05 e or more.", "A Bader charge is not an oxidation state: in a salt it's usually smaller, and in an alloy it also counts how the atoms share the space.", "Our own script averages the atoms' charges, and gives any maximum of the density on a bond between two like atoms of a non-metal or metalloid to those atoms.", "Electrons between the atoms, as in an electride, count as an atom's unless the density has a maximum there.", "The values leave out spin–orbit coupling."], "structure": {"cell": {"a": 7.551, "c": 4.846}, "sites": [["Sr", "3f", 0.4185, 0, 0], ["Al", "1a", 0, 0, 0], ["Al", "3g", 0.7788, 0, 0.5], ["Sn", "2d", "1/3", "2/3", 0.5]], "relaxed_in": "r²SCAN", "starting_structure": "a calculated one from the Alexandria database"}, "values": {"mean_charges_e": {"Sr": 1.29, "Al": -0.2, "Sn": -1.53}, "charges_of_unlike_sites_e": {"Al1": -0.61, "Al2": -0.07}, "mean_basin_volumes_Å3": {"Sr": 20.0, "Al": 24.8, "Sn": 40.0}}, "ground_state": {"method": "r²SCAN", "program": "our DFT code", "energy_above_hull_meV_per_atom": 104, "magnetic_order": "none"}, "run_times": {"this_property": ["Our DFT code, r²SCAN single point with Bader charges (9 atoms, 539 k-points): 34 s on 4 vCPUs (Intel Xeon)."]}}